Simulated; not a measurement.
{"material": "amorphous Y₀.₈Ga₀.₂O₁.₅ on 4H-SiC", "family": "amorphous insulators on GaN and silicon carbide", "design": {"channel": "4H-SiC", "host": "Y", "guest": "Ga", "share": 0.2, "nitrogen": 0}, "what": "one cell of amorphous Y₀.₈Ga₀.₂O₁.₅", "formula": "Ga8Y32O60", "method": "Quenched from the melt with the learned potential PET-MAD, which also gave the vibrations, and relaxed with its cell in r²SCAN (our DFT code). The gap with vibrations is from one snapshot, so its difference from the gap at rest is noisy. A gap is at Γ. It passes over one filled level for every 20 anions, and up to as many empty ones that are spread over fewer than ten atoms. The optical permittivity is from r²SCAN in VASP.", "check_against_measurements": {"summary": "Barriers for holes were compared with 18 photoemission values from three groups, mostly of simple oxides on GaN. A change of insulator within one group's values was 0.63 eV off, against 1.03 eV for predicting no change, but among the metal oxides alone it was hardly better than predicting no change. Barriers for electrons failed the same check (1.6 eV off, no better than no change), and oxynitrides, the interface's own dipole and the other properties are unchecked.", "properties": {"barrier for holes": {"bar": "missed, with an error in a change of 0.63 eV, where 0.5 was allowed and predicting no change gives 1.03", "least_change_taken_as_resolved": "0.65 eV"}}, "failed": {"barrier for electrons": "an error in a change of 1.63 eV, against a bar of 0.50 and 1.60 for predicting no change"}}, "known_limit": "Against 12 measured cases on GaN and SiC, ten of this method's conduction edges were within about 0.8 eV, as often high as low. MgO's was about 3 eV too low, and that of an oxide of Al and Ti 1.5 eV too high. So a change in the barrier for electrons between insulators was no better than predicting none.", "caveats": ["By our own rule, a cell is partly crystallised if its cations' strongest Bragg peak is over half a perfect crystal's. Glassy ones have 0.15 to 0.4 of it, and some lie between.", "The hybrid's gaps of these glasses can miss those of real films by about 2 eV either way. Silica's is 9.9 eV against a measured 8.9 (Afanas'ev and Stesmans, 2000), and MgO's barriers on GaN are 2.3 eV for holes and 0.1 for electrons, against a measured 1.2 and 2.8 (Supardan and colleagues, 2019)."], "quench_ps": 14.1, "partly_crystallised": false, "density_g_cm3": 5.171, "optical_permittivity_zz": 3.799, "gap_ev": {"r2scan": 4.078, "hse06": 5.085, "dielectric_dependent_pbe0": 5.94, "dielectric_dependent_pbe0_with_vibrations": 5.586}, "cations": {"Ga": {"anions_around": 4.25, "median_bond_angstrom": 1.861}, "Y": {"anions_around": 6.562, "median_bond_angstrom": 2.317}}, "largest_force_left_ev_angstrom": 0.03, "structure_from_learned_potential": {"lattice_angstrom": [[11.224, 0.0, 0.0], [0.0, 11.224, 0.0], [0.0, 0.0, 11.224]], "sites_fractional": [["O", 0.3688, 0.398, 0.0541], ["Y", 0.0482, 0.9439, 0.4849], ["Y", 0.3349, 0.7335, 0.665], ["O", 0.5135, 0.4388, 0.5594], ["Ga", 0.2528, 0.0384, 0.7234], ["O", 0.7744, 0.2909, 0.5184], ["Y", 0.8445, 0.686, 0.3199], ["Ga", 0.8773, 0.1856, 0.4305], ["O", 0.1234, 0.2407, 0.3718], ["Y", 0.5739, 0.7635, 0.8775], ["Y", 0.8669, 0.709, 0.7712], ["O", 0.5433, 0.61, 0.9933], ["O", 0.2078, 0.0534, 0.5622], ["O", 0.6525, 0.9753, 0.8821], ["O", 0.8288, 0.8626, 0.2116], ["Y", 0.2307, 0.7451, 0.2631], ["O", 0.7754, 0.5232, 0.6773], ["O", 0.968, 0.115, 0.5452], ["Y", 0.674, 0.1985, 0.9712], ["O", 0.2413, 0.6329, 0.0752], ["O", 0.7619, 0.7085, 0.9408], ["Y", 0.6869, 0.0322, 0.2339], ["O", 0.6126, 0.2278, 0.3126], ["O", 0.3588, 0.145, 0.8052], ["O", 0.2321, 0.5744, 0.6047], ["O", 0.1623, 0.9289, 0.8058], ["O", 0.1901, 0.7985, 0.4813], ["O", 0.6789, 0.715, 0.4301], ["O", 0.3548, 0.3714, 0.3067], ["Y", 0.3545, 0.5107, 0.4581], ["Y", 0.7079, 0.5264, 0.0395], ["Y", 0.605, 0.6136, 0.5972], ["O", 0.1501, 0.5654, 0.379], ["O", 0.0762, 0.1632, 0.0356], ["O", 0.6899, 0.5815, 0.231], ["O", 0.7872, 0.0533, 0.4015], ["Y", 0.1995, 0.8057, 0.9499], ["O", 0.3875, 0.8569, 0.2904], ["Y", 0.4223, 0.9549, 0.0998], ["Y", 0.1208, 0.5163, 0.769], ["O", 0.2484, 0.6616, 0.8265], ["O", 0.2807, 0.3253, 0.5445], ["O", 0.4586, 0.1422, 0.5759], ["Y", 0.1086, 0.2318, 0.6003], ["Ga", 0.2863, 0.25, 0.3991], ["O", 0.8037, 0.0928, 0.0701], ["Y", 0.6256, 0.1599, 0.49], ["Y", 0.937, 0.3018, 0.0401], ["Ga", 0.1174, 0.653, 0.5131], ["O", 0.3778, 0.6026, 0.2703], ["Y", 0.7867, 0.3211, 0.729], ["Y", 0.0169, 0.0442, 0.8838], ["O", 0.6922, 0.7751, 0.6886], ["Y", 0.7298, 0.8836, 0.5139], ["O", 0.066, 0.9647, 0.2966], ["O", 0.6006, 0.8644, 0.1429], ["Y", 0.7308, 0.387, 0.2927], ["Y", 0.3844, 0.9733, 0.4586], ["O", 0.0169, 0.6458, 0.8841], ["O", 0.6398, 0.3505, 0.1105], ["O", 0.4035, 0.8547, 0.9338], ["O", 0.0275, 0.712, 0.2097], ["Y", 0.4276, 0.3125, 0.683], ["Y", 0.236, 0.263, 0.938], ["O", 0.1318, 0.168, 0.7805], ["O", 0.1448, 0.4238, 0.1646], ["Ga", 0.8992, 0.5005, 0.571], ["O", 0.9963, 0.8962, 0.0219], ["Y", 0.4638, 0.2586, 0.1757], ["Ga", 0.9932, 0.8728, 0.1838], ["Y", 0.0488, 0.5683, 0.0587], ["Ga", 0.7749, 0.0147, 0.7713], ["Y", 0.5395, 0.7268, 0.2888], ["Y", 0.5132, 0.0447, 0.7478], ["O", 0.3862, 0.9238, 0.6625], ["O", 0.9968, 0.6285, 0.6238], ["O", 0.9078, 0.8106, 0.4695], ["O", 0.9879, 0.3837, 0.6483], ["Y", 0.037, 0.4102, 0.3166], ["O", 0.8974, 0.4691, 0.1449], ["O", 0.4435, 0.6837, 0.502], ["Y", 0.7906, 0.8893, 0.0188], ["O", 0.3208, 0.1474, 0.0802], ["O", 0.888, 0.9043, 0.8055], ["O", 0.5755, 0.9684, 0.412], ["O", 0.7911, 0.3679, 0.9236], ["Ga", 0.2991, 0.4846, 0.1783], ["O", 0.5555, 0.1055, 0.098], ["O", 0.0713, 0.4018, 0.9334], ["O", 0.6873, 0.0353, 0.6388], ["O", 0.8802, 0.5078, 0.4097], ["Y", 0.174, 0.0948, 0.1944], ["O", 0.8508, 0.1526, 0.8228], ["O", 0.2248, 0.9038, 0.1227], ["Y", 0.3774, 0.5506, 0.9231], ["O", 0.892, 0.2705, 0.288], ["O", 0.3412, 0.1165, 0.324], ["O", 0.3013, 0.4051, 0.807], ["O", 0.6036, 0.2416, 0.7777], ["O", 0.4838, 0.6425, 0.7549]]}, "structure_after_r2scan": {"lattice_angstrom": [[11.515, -0.045, 0.174], [-0.045, 11.007, -0.045], [0.174, -0.045, 11.056]], "sites_fractional": [["O", 0.3703, 0.3987, 0.0556], ["Y", 0.0479, 0.9393, 0.4867], ["Y", 0.3462, 0.7347, 0.6743], ["O", 0.5143, 0.4349, 0.5538], ["Ga", 0.2529, 0.0404, 0.721], ["O", 0.7741, 0.2922, 0.5186], ["Y", 0.8429, 0.6827, 0.319], ["Ga", 0.8743, 0.1807, 0.4322], ["O", 0.1243, 0.2378, 0.3776], ["Y", 0.5872, 0.7623, 0.8769], ["Y", 0.8702, 0.7101, 0.7684], ["O", 0.5452, 0.6112, 0.997], ["O", 0.203, 0.0532, 0.5607], ["O", 0.6656, 0.9827, 0.8864], ["O", 0.8248, 0.8644, 0.2154], ["Y", 0.231, 0.7473, 0.2569], ["O", 0.7804, 0.5283, 0.6768], ["O", 0.9633, 0.1116, 0.5459], ["Y", 0.672, 0.1995, 0.969], ["O", 0.236, 0.6269, 0.0785], ["O", 0.768, 0.7087, 0.9414], ["Y", 0.6765, 0.0352, 0.2377], ["O", 0.6097, 0.2259, 0.316], ["O", 0.3556, 0.1467, 0.8062], ["O", 0.2385, 0.5815, 0.6056], ["O", 0.1616, 0.9286, 0.8073], ["O", 0.1906, 0.8007, 0.4672], ["O", 0.6801, 0.7111, 0.4312], ["O", 0.3494, 0.3703, 0.3083], ["Y", 0.3595, 0.5117, 0.4584], ["Y", 0.706, 0.5263, 0.0404], ["Y", 0.6078, 0.6095, 0.5961], ["O", 0.1529, 0.5585, 0.3766], ["O", 0.0757, 0.1603, 0.0374], ["O", 0.6925, 0.5776, 0.234], ["O", 0.7769, 0.0545, 0.4038], ["Y", 0.1637, 0.7982, 0.9503], ["O", 0.3877, 0.8585, 0.2797], ["Y", 0.4226, 0.955, 0.089], ["Y", 0.1269, 0.5171, 0.7713], ["O", 0.2521, 0.666, 0.8337], ["O", 0.2782, 0.3262, 0.551], ["O", 0.4547, 0.1403, 0.5755], ["Y", 0.1042, 0.2307, 0.5989], ["Ga", 0.2833, 0.2476, 0.4039], ["O", 0.8034, 0.1061, 0.073], ["Y", 0.6231, 0.1642, 0.4991], ["Y", 0.9271, 0.2869, 0.0473], ["Ga", 0.1277, 0.6524, 0.5115], ["O", 0.3771, 0.6042, 0.2698], ["Y", 0.7878, 0.324, 0.7293], ["Y", 0.0163, 0.0477, 0.8775], ["O", 0.6946, 0.7724, 0.693], ["Y", 0.7288, 0.8831, 0.5131], ["O", 0.0634, 0.965, 0.2952], ["O", 0.6035, 0.8645, 0.135], ["Y", 0.734, 0.3839, 0.2938], ["Y", 0.3838, 0.9725, 0.4559], ["O", 0.0227, 0.6535, 0.8884], ["O", 0.6376, 0.3498, 0.1134], ["O", 0.4398, 0.8857, 0.9032], ["O", 0.025, 0.7121, 0.2053], ["Y", 0.4241, 0.3095, 0.6854], ["Y", 0.2326, 0.2667, 0.9429], ["O", 0.1344, 0.1718, 0.7801], ["O", 0.1458, 0.4105, 0.1625], ["Ga", 0.9062, 0.506, 0.5715], ["O", 0.9892, 0.9003, 0.0211], ["Y", 0.4631, 0.2609, 0.177], ["Ga", 0.9851, 0.8743, 0.1862], ["Y", 0.0467, 0.5555, 0.0613], ["Ga", 0.7779, 0.0175, 0.7655], ["Y", 0.5385, 0.7325, 0.2928], ["Y", 0.5066, 0.0343, 0.7625], ["O", 0.3788, 0.9275, 0.6578], ["O", 0.0063, 0.6318, 0.6246], ["O", 0.9041, 0.8104, 0.4712], ["O", 0.9878, 0.3854, 0.6468], ["Y", 0.0375, 0.4036, 0.3194], ["O", 0.8963, 0.462, 0.1501], ["O", 0.451, 0.6871, 0.5024], ["Y", 0.7879, 0.893, 0.0223], ["O", 0.3222, 0.1474, 0.0785], ["O", 0.8932, 0.908, 0.7897], ["O", 0.573, 0.9573, 0.4081], ["O", 0.7908, 0.369, 0.9258], ["Ga", 0.2936, 0.4827, 0.1819], ["O", 0.5524, 0.1053, 0.0968], ["O", 0.0675, 0.3998, 0.931], ["O", 0.6794, 0.0324, 0.6427], ["O", 0.8842, 0.5073, 0.41], ["Y", 0.1764, 0.0935, 0.1927], ["O", 0.8544, 0.1566, 0.8181], ["O", 0.2266, 0.9001, 0.1113], ["Y", 0.3795, 0.5552, 0.9283], ["O", 0.8942, 0.2643, 0.2874], ["O", 0.3386, 0.1149, 0.3231], ["O", 0.2994, 0.4108, 0.8107], ["O", 0.6032, 0.2443, 0.7761], ["O", 0.4876, 0.6382, 0.7582]]}, "run_times": ["r²SCAN and HSE06 on the channel's crystal in our DFT code (8 atoms): 8 s on 16 vCPUs (Intel Xeon).", "melt, quench and vibrations of the glass with PET-MAD, 6 runs (100 atoms): 1,269 to 1,953 s each on 4 vCPUs (AMD EPYC).", "r²SCAN relaxation of the glass in our DFT code, 6 runs (100 atoms): 99 to 642 s each on 16 vCPUs (AMD EPYC, Intel Xeon).", "levels of the glass in our DFT code, once with HSE06 and twice with dielectric-dependent PBE0, 6 runs (100 atoms): 203 to 307 s each on 16 vCPUs (AMD EPYC).", "melt and quench of the insulator on the channel with PET-MAD, 10 runs (280 atoms): 1,130 to 2,402 s each on 16 vCPUs (AMD EPYC).", "r²SCAN relaxation of the stack in our DFT code, 10 runs (376 atoms): 203 to 528 s each on 16 vCPUs (AMD EPYC, Intel Xeon)."]}